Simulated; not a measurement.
{"formula": "Pb5SeS4", "space_group": "C2/m", "property": "refractive index and optical absorption", "method": {"name": "r²SCAN+rVV10 by independent particles, moved to HSE06's gap, without excitons, local fields, phonons or spin–orbit coupling", "program": "dft", "known_error": "In our test on PbTe, whose gap spin–orbit coupling nearly closes, this method falsely made it a solar cell of 28% efficiency."}, "notes": ["If p, d or f levels of Pb form a band edge, spin–orbit coupling mixes them, which can brighten a weak or forbidden transition, though not one that parity forbids.", "The onsets share the error of HSE06's gap. In our tests on 56 compounds of Tl, Pb or Bi, HSE06 without spin–orbit coupling missed the measured gap by 0.5 eV on average, and was usually too wide.", "Coordinates of k are in the reciprocal axes of the conventional cell.", "The remaining notes are on the crystal's structure and ground state.", "The ground state's two gaps alone don't show whether spin–orbit coupling has inverted the bands.", "Without spin–orbit coupling, the gap in r²SCAN+rVV10 of a compound of Pb, Bi or Po can be far wider than the real one, as it is in PbTe and Bi₂Te₃.", "With spin–orbit coupling a gap in r²SCAN+rVV10 is usually too narrow, unless the bands are inverted, so it needn't be nearer the real one than the gap without."], "caution": "Some of these results are doubtful; see the notes after them.", "values": {"refractive_index_at_long_wavelengths": 3.78, "electronic_permittivity": 14.3, "refractive_index_at_589_nm": 4.67, "refractive_index_at_589_nm_by_polarisation": {"at 17° from c": 4.67, "along b": 4.67, "at 12° from a": 4.68}, "birefringence_at_long_wavelengths": 0.004, "birefringence_at_589_nm": 0.02, "abbe_number": null, "onset_of_direct_absorption_at_1_per_μm_eV": 0.94, "onset_above_band_gap_eV": 0.15, "onset_of_direct_absorption_at_10_per_μm_eV": 1.93, "direct_absorption_at_589_nm_per_μm": 14, "efficiency_of_an_ideal_solar_cell_0.5_μm_thick_by_direct_absorption_percent": 22.8}, "structure": {"cell": {"a": 14.025, "b": 4.229, "c": 10.361, "beta": 119.49}, "sites": [["Pb", "2a", 0, 0, 0], ["Pb", "4i", 0.2021, 0, 0.8051], ["Pb", "4i", 0.3967, 0, 0.6044], ["Se", "2c", 0, 0, 0.5], ["S", "4i", 0.2016, 0, 0.2967], ["S", "4i", 0.4027, 0, 0.1023]], "relaxed_in": "r²SCAN+rVV10", "starting_structure": "a calculated one from the Alexandria database"}, "ground_state": {"method": "r²SCAN+rVV10", "program": "dft", "energy_above_hull_meV_per_atom": 3, "magnetic_order": "none"}, "notes_on_the_results": {"notes": ["Spin–orbit coupling takes much of HSE06's gap, so this spectrum, which lacks it, may be far from the real one.", "Every transition is moved up by 0.21 eV, which makes the least direct gap 0.79 eV, as in HSE06. That is also its band gap.", "The transition across r²SCAN+rVV10's least direct gap, at the zone-boundary point k = (1, 0, −0.5), is weak: its Kane energy 2|p|²/m is 0.92 eV, as a mean over polarisations. The first transition at that point whose mean Kane energy is 1 eV or more lies 1.53 eV higher.", "The polarisations' onsets lie close together: their spread, from where one reaches 1 per μm to where all do, is 0.01 eV.", "Up to 8 eV, the mean ε₂, smoothed by 0.1 eV, has a peak of 34 at 3.4 eV.", "Light of 589 nm lies above the direct gap, so the index there is the real part of a complex one, which we haven't tested and which can change fast with the wavelength. The mean index rises by 0.4537 from 656 to 486 nm, for an Abbe number of 8.1, which doesn't count, since the crystal absorbs at or near those wavelengths.", "Sunlight (AM1.5G) offers 55.2 mA/cm² above the band gap of 0.79 eV, of which a film 500 nm thick on a mirror, with no reflection at its front, absorbs 49.2. With only the radiative loss of a perfect absorber with that gap, a film's efficiency would be 22.8%.", "Spin–orbit coupling, which is left out, narrows the least direct gap by 0.52 eV, and may move the onsets by as much. A solar cell's efficiency could be far from this one.", "Spin–orbit coupling may invert these bands, which would make this spectrum's edge false."]}, "run_times": {"this_property": ["HSE06 single point with band energies (10 atoms, 81 k-points, bands at 5 k-points): 39 s on 16 vCPUs (Intel Xeon).", "r²SCAN+rVV10 single point with independent-particle optics (10 atoms, 120 k-points, 60-point k-mesh for the optics, 104 bands, k·p interpolation between the k-points): 1.8 min on 4 vCPUs (Intel Xeon).", "r²SCAN+rVV10 single point with independent-particle optics (10 atoms, 120 k-points, 1 k-point for the optics, 16 empty bands): 20 s on 4 vCPUs (AMD EPYC).", "Together these used 19 vCPU-minutes."]}}